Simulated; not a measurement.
{"material": "ZrO2 with Sr on 6.25% of the cation sites and Mo on 6.25% of the cation sites, stress-free", "series": ["Fluorite oxides with 2 Sr on cation sites and 2 Mo on cation sites, in a cell of 32 formula units, stress-free: the host changes", "ZrO2 with 2 X on cation sites and 2 Mo on cation sites, in a cell of 32 formula units, stress-free: the element X changes", "ZrO2 with n Sr on cation sites and n Mo on cation sites, in a cell of 32 formula units, stress-free: the number n changes"], "method": "Plane-wave PAW DFT in our DFT code, with static nuclei, in a neutral periodic cell of 32 formula units, Zr28Sr2Mo2O64. Structures were searched with the learned potential PET-MAD, which also proposed the steps, and relaxed on r²SCAN+rVV10's forces at the k-point (¼, ¼, ¼). Values in r²SCAN, PBEsol and LDA are each relaxed again in that functional, on its own lattice, and HSE06's are single points on the r²SCAN+rVV10 structures. Energies, gaps and charges are taken on four k-points that include Γ, after a search for lower electronic states, which also tries spin in the main method, and in the others if the gap is narrow. A gap is between the last filled and the first empty level there, a defect's included. The smooth cutoff is centred at 570 eV, or 510 eV in HSE06. The cell's edges are free and its angles held, but for the monoclinic phase's own. The polar phase's long axis is a, its polar and spacer layers alternate along b, and its polar axis is c. Space groups are those of the pure oxides. Each phase was tested for a plateau by relaxing its atoms further, towards 0.001 eV/Å, and then its cell if they moved, and any fall of over 0.5 meV per formula unit was kept. The cations are in one fixed quasi-random arrangement. Coordinations are Hoppe's effective ones, with their weighted bond lengths. The search for the tetragonal phase leans against forms in which Hf and Zr lose their eighth bond, and of two searches for a sevenfold phase, one that keeps it whole is preferred to one that half collapses. Two cells' levels are lined up by the mean electrostatic potential at their O atoms. There is no vibrational, surface or interface energy.", "known_errors": ["The checks against measurements give mean differences, for r²SCAN+rVV10 unless another method is named. Our marks were set beforehand. A value's is in brackets, and changes between compositions or stresses have to be within 50% of their size, with 80% going the right way.", "The polar phase's lattice constants, against measured ones of HfO2 with Ce, Y or Zr and of ZrO2: 0.6% off on 16 values (mark 1%). This met our marks.", "The HSE06 gap, against a film of Hf0.5Zr0.5O2: 6% too high on 1 value (mark 10%). This met our marks.", "The tetragonal phase's energy over the monoclinic's at 0 K, against the heats of that change in hot HfO2 and ZrO2: 28% too high on 2 values (mark 30%); the change is 98% off. This missed our marks.", "Whether the dopants with which one lab found a high remanent polarisation (Y, La, Sr, Ba, Nd, Sm and Er) favour polar over monoclinic HfO2, at 6.25%, more than those with a low one (Al, Ga, In, Mg, Co and Ni): 42 of 42 pairs go the right way. This met our marks. The order within either group wasn't tested.", "Which way HfO2's phases move with more Y, Sr, Ba, Mg or Ce, against experiment: 5 of 6 go the right way. This met our marks. The wrong one is Mg's.", "Other dopants weren't checked, nor the effects of vacancies or strain.", "VASP's r²SCAN+rVV10 differs by 6% on 23 energies (of 36 meV per formula unit on average).", "In undoped crystals, on 33 energies (of 47 meV per formula unit on average), the differences from the RPA are 6% for r²SCAN+rVV10, 33% for r²SCAN, 13% for PBEsol, 35% for LDA and 50% for HSE06.", "A doped cell's stress-free phases are searched twice, the second time harder. So a lower form may remain.", "Another quasi-random arrangement of the dopants changed 84 energies between phases by 24% on average, and 28 meV per formula unit at most."], "energy_over_the_polar_phase_meV_per_formula_unit": {"monoclinic (P2₁/c)": {"r²SCAN+rVV10": -12.9, "r²SCAN": -27.5, "PBEsol": -31.1, "LDA": -19.2, "HSE06": -34.7, "methods_agree_on_the_sign": "yes"}, "antipolar orthorhombic (Pbca)": {"r²SCAN+rVV10": -9.4, "r²SCAN": -2.3, "PBEsol": -6.9, "LDA": -10.4, "HSE06": 1.2, "methods_agree_on_the_sign": "too close to tell"}, "tetragonal (P4₂/nmc)": {"r²SCAN+rVV10": -32.5, "r²SCAN": -29.8, "PBEsol": -26.6, "LDA": -34.1, "HSE06": -33.3, "methods_agree_on_the_sign": "yes"}}, "lowest_of_these": {"r²SCAN+rVV10": "tetragonal", "r²SCAN": "tetragonal", "PBEsol": "monoclinic", "LDA": "tetragonal", "HSE06": "monoclinic or tetragonal (within 2 meV)"}, "r²SCAN+rVV10_over_the_polar_phase_in_two_other_quasi_random_arrangements_searched_once_meV_per_formula_unit": [{"monoclinic": -26.4, "antipolar": -12.7, "tetragonal": -46.0}, {"monoclinic": -6.7, "antipolar": -10.9, "tetragonal": -5.5}], "changes": {"from": "ZrO2, stress-free", "the monoclinic (P2₁/c) phase's energy over the polar phase's, in meV per formula unit": {"r²SCAN+rVV10": 21.3, "r²SCAN": 22.9, "PBEsol": 21.6, "LDA": 20.3, "HSE06": 28.0, "methods_agree_on_the_sign": "yes"}, "the antipolar orthorhombic (Pbca) phase's energy over the polar phase's, in meV per formula unit": {"r²SCAN+rVV10": 4.4, "r²SCAN": 7.7, "PBEsol": 4.3, "LDA": 2.8, "HSE06": 8.6, "methods_agree_on_the_sign": "yes"}, "the tetragonal (P4₂/nmc) phase's energy over the polar phase's, in meV per formula unit": {"r²SCAN+rVV10": -59.3, "r²SCAN": -60.2, "PBEsol": -52.6, "LDA": -44.2, "HSE06": -65.0, "methods_agree_on_the_sign": "yes"}, "the polar phase's gap, in eV": {"r²SCAN+rVV10": -2.11, "r²SCAN": -2.01, "PBEsol": -1.87, "LDA": -1.93, "HSE06": -2.24, "methods_agree_on_the_sign": "yes"}, "the polar phase's last filled and first empty levels, in eV": {"HSE06": [0.11, -2.12]}}, "phases": {"polar orthorhombic (Pca2₁)": {"search": "PET-MAD relaxed 27 starts, of which 0 kept this phase, and r²SCAN+rVV10 refined 2.", "r²SCAN+rVV10": {"a_b_c_A": [5.291, 5.092, 5.116], "volume_per_cation_site_A3": 34.46, "by_element": {"Sr": {"coordination": 6.9, "bond_A": 2.399, "bader_charge_e": 1.59}, "Zr": {"coordination": 6.5, "bond_A": 2.142, "bader_charge_e": 2.69}, "Mo": {"coordination": 5.6, "bond_A": 1.938, "bader_charge_e": 2.84}, "O": {"coordination": 3.2, "bond_A": 2.123, "bader_charge_e": -1.31}}, "mean_anion_shifts_from_fluorite_A": {"tetragonal_along_a": 0.357, "polar_along_c": 0.265, "antipolar_along_c": 0.252}, "rms_shift_from_the_pure_phase_A": 0.14}, "r²SCAN": {"a_b_c_A": [5.338, 5.111, 5.137]}, "PBEsol": {"a_b_c_A": [5.275, 5.081, 5.104]}, "LDA": {"a_b_c_A": [5.223, 5.044, 5.062]}, "gap_eV": {"r²SCAN+rVV10": 2.29, "r²SCAN": 2.39, "PBEsol": 2.0, "LDA": 1.97, "HSE06": 3.28}}, "monoclinic (P2₁/c)": {"search": "PET-MAD relaxed 51 starts, of which 51 kept this phase, and r²SCAN+rVV10 refined 2.", "r²SCAN+rVV10": {"a_b_c_A": [5.287, 5.145, 5.261], "angles_deg": [90.0, 90.0, 98.7], "volume_per_cation_site_A3": 35.36, "by_element": {"Sr": {"coordination": 6.7, "bond_A": 2.378, "bader_charge_e": 1.58}, "Zr": {"coordination": 6.6, "bond_A": 2.141, "bader_charge_e": 2.68}, "Mo": {"coordination": 5.8, "bond_A": 1.952, "bader_charge_e": 2.85}, "O": {"coordination": 3.2, "bond_A": 2.126, "bader_charge_e": -1.31}}}, "r²SCAN": {"a_b_c_A": [5.427, 5.187, 5.199], "angles_deg": [90.0, 90.0, 98.2]}, "PBEsol": {"a_b_c_A": [5.305, 5.149, 5.236], "angles_deg": [90.0, 90.0, 99.3]}, "LDA": {"a_b_c_A": [5.233, 5.102, 5.208], "angles_deg": [90.0, 90.0, 99.2]}, "gap_eV": {"r²SCAN+rVV10": 2.18, "r²SCAN": 2.46, "PBEsol": 1.87, "LDA": 1.89, "HSE06": 3.14}, "last_filled_and_first_empty_levels'_shifts_from_the_polar_phase_eV": {"HSE06": [-0.01, -0.16]}}, "antipolar orthorhombic (Pbca)": {"search": "PET-MAD relaxed 51 starts, of which 51 kept this phase, and r²SCAN+rVV10 refined 2.", "r²SCAN+rVV10": {"a_b_c_A": [5.267, 5.06, 5.112], "volume_per_cation_site_A3": 34.06, "by_element": {"Sr": {"coordination": 6.9, "bond_A": 2.398, "bader_charge_e": 1.59}, "Zr": {"coordination": 6.7, "bond_A": 2.147, "bader_charge_e": 2.68}, "Mo": {"coordination": 6.4, "bond_A": 1.974, "bader_charge_e": 2.85}, "O": {"coordination": 3.2, "bond_A": 2.13, "bader_charge_e": -1.31}}}, "r²SCAN": {"a_b_c_A": [5.277, 5.075, 5.128]}, "PBEsol": {"a_b_c_A": [5.254, 5.051, 5.101]}, "LDA": {"a_b_c_A": [5.215, 5.013, 5.057]}, "gap_eV": {"r²SCAN+rVV10": 2.11, "r²SCAN": 2.12, "PBEsol": 1.83, "LDA": 1.83, "HSE06": 3.1}, "last_filled_and_first_empty_levels'_shifts_from_the_polar_phase_eV": {"HSE06": [0.03, -0.16]}}, "tetragonal (P4₂/nmc)": {"search": "PET-MAD relaxed 51 starts, of which 51 kept this phase, and r²SCAN+rVV10 refined 2.", "r²SCAN+rVV10": {"a_b_c_A": [5.22, 5.145, 5.111], "volume_per_cation_site_A3": 34.32, "by_element": {"Sr": {"coordination": 7.9, "bond_A": 2.447, "bader_charge_e": 1.6}, "Zr": {"coordination": 6.5, "bond_A": 2.149, "bader_charge_e": 2.69}, "Mo": {"coordination": 4.1, "bond_A": 1.805, "bader_charge_e": 2.81}, "O": {"coordination": 3.0, "bond_A": 2.112, "bader_charge_e": -1.32}}, "rms_shift_from_the_pure_phase_A": 0.22, "share_of_Hf_and_Zr_with_eight_bonds_of_those_that_vacancies_allow": 0.86}, "r²SCAN": {"a_b_c_A": [5.245, 5.156, 5.125]}, "PBEsol": {"a_b_c_A": [5.201, 5.133, 5.098]}, "LDA": {"a_b_c_A": [5.123, 5.104, 5.054]}, "gap_eV": {"r²SCAN+rVV10": 2.57, "r²SCAN": 2.6, "PBEsol": 2.26, "LDA": 2.18, "HSE06": 3.58}, "last_filled_and_first_empty_levels'_shifts_from_the_polar_phase_eV": {"HSE06": [-0.09, 0.2]}}, "non-polar orthorhombic (Pbcn)": {"search": "PET-MAD relaxed 27 starts, of which 0 kept this phase, and r²SCAN+rVV10 refined 2.", "not_found": "In r²SCAN+rVV10 it relaxed to a structure nearer to the tetragonal phase. It ended 0.22 Å rms from the pure tetragonal phase, with 0 atoms over 0.7 Å from its sites, and 13% of the way to the monoclinic phase. That end lies at -32.5 meV per formula unit from the polar phase."}}, "r²SCAN+rVV10_structure_of_the_polar_phase": {"cell_A": [[10.583, 0.0, 0.0], [0.0, 10.185, 0.0], [0.0, 0.0, 10.232]], "fractional_positions": {"Sr": "0.0093 0.0050 0.0044; 0.5090 0.5011 0.4988", "Zr": "0.0165 0.0094 0.4996; 0.9856 0.2458 0.2530; 0.9873 0.2410 0.7487; 0.0099 0.5065 0.0023; 0.0143 0.5090 0.5004; 0.9835 0.7443 0.2566; 0.9813 0.7406 0.7487; 0.2362 0.0114 0.2459; 0.2339 0.0081 0.7487; 0.2616 0.2380 0.9917; 0.2677 0.2357 0.4964; 0.2326 0.5041 0.7560; 0.2693 0.7429 0.9968; 0.2606 0.7495 0.5043; 0.5158 0.0091 0.0014; 0.5135 0.0050 0.4939; 0.4928 0.2396 0.2517; 0.4851 0.2380 0.7513; 0.5135 0.5065 0.9987; 0.4890 0.7436 0.2479; 0.7385 0.0120 0.2495; 0.7412 0.0090 0.7555; 0.7656 0.2475 0.0029; 0.7674 0.2406 0.5028; 0.7349 0.5124 0.2483; 0.7337 0.5057 0.7494; 0.7676 0.7442 0.9983; 0.7628 0.7418 0.4977", "Mo": "0.2326 0.5121 0.2506; 0.4874 0.7404 0.7477", "O": "0.1414 0.1614 0.1347; 0.1195 0.1445 0.3764; 0.1343 0.1397 0.6227; 0.1303 0.1561 0.8656; 0.0705 0.4248 0.1929; 0.1901 0.4161 0.4113; 0.0718 0.4058 0.6742; 0.1817 0.4121 0.9324; 0.1504 0.6371 0.1356; 0.1108 0.6451 0.3795; 0.1412 0.6370 0.6276; 0.1097 0.6414 0.8812; 0.0826 0.8993 0.2001; 0.1875 0.9124 0.4340; 0.0722 0.9011 0.6718; 0.1954 0.8988 0.9147; 0.3851 0.1237 0.1239; 0.3693 0.0875 0.3739; 0.3848 0.1071 0.6228; 0.3690 0.0994 0.8758; 0.3096 0.3736 0.1810; 0.4224 0.3156 0.4149; 0.3223 0.3497 0.6679; 0.4267 0.3413 0.9274; 0.3871 0.6076 0.1281; 0.3415 0.6131 0.3624; 0.3910 0.6276 0.6450; 0.3661 0.6073 0.8770; 0.3316 0.8551 0.1590; 0.4345 0.8314 0.4291; 0.3272 0.8442 0.6798; 0.4432 0.8334 0.9102; 0.6351 0.1416 0.1236; 0.6161 0.1388 0.3739; 0.6356 0.1292 0.6259; 0.6109 0.1438 0.8780; 0.5658 0.4063 0.1749; 0.6946 0.3934 0.4095; 0.5782 0.3964 0.6973; 0.6830 0.4156 0.9344; 0.6339 0.6415 0.1177; 0.6266 0.6558 0.3650; 0.6343 0.6549 0.6371; 0.6038 0.6482 0.8682; 0.5718 0.9091 0.1779; 0.6813 0.9109 0.4312; 0.5593 0.8891 0.6847; 0.6810 0.9128 0.9304; 0.8734 0.1248 0.1390; 0.8686 0.1079 0.3800; 0.8897 0.1050 0.6278; 0.8545 0.1232 0.8690; 0.8317 0.3610 0.1669; 0.9419 0.3384 0.4324; 0.8225 0.3442 0.6732; 0.9376 0.3417 0.9270; 0.8902 0.6189 0.1239; 0.8665 0.6035 0.3759; 0.8840 0.6073 0.6235; 0.8600 0.5968 0.8771; 0.8244 0.8512 0.1701; 0.9291 0.8422 0.4281; 0.8149 0.8462 0.6712; 0.9166 0.8300 0.9069"}}, "run_times": ["one phase's search with PET-MAD, and its r²SCAN+rVV10 relaxations in our DFT code, 20 runs (96 atoms): 166 to 655 s each on 8 vCPUs (AMD EPYC, AMD EPYC 9755, Intel Xeon).", "tighter r²SCAN+rVV10 relaxations of the phases in our DFT code, 12 runs (96 atoms): 50 to 85 s each on 8 vCPUs (AMD EPYC 9755).", "r²SCAN+rVV10 single points in our DFT code, with a search for lower electronic states and Bader charges (96 atoms): 1,091 s on 8 vCPUs (AMD EPYC).", "the phases, bands and saddle relaxed again in r²SCAN, in our DFT code, with steps from PET-MAD (96 atoms): 2,097 s on 8 vCPUs (AMD EPYC).", "tighter r²SCAN relaxations of the phases in our DFT code (96 atoms): 306 s on 8 vCPUs (AMD EPYC 9755).", "r²SCAN single points in our DFT code, with a search for lower electronic states (96 atoms): 894 s on 8 vCPUs (AMD EPYC 9755).", "the phases, bands and saddle relaxed again in PBEsol, in our DFT code, with steps from PET-MAD (96 atoms): 1,048 s on 8 vCPUs (AMD EPYC).", "tighter PBEsol relaxations of the phases in our DFT code (96 atoms): 106 s on 8 vCPUs (AMD EPYC).", "PBEsol single points in our DFT code, with a search for lower electronic states (96 atoms): 135 s on 8 vCPUs (AMD EPYC).", "the phases, bands and saddle relaxed again in LDA, in our DFT code, with steps from PET-MAD (96 atoms): 1,378 s on 8 vCPUs (AMD EPYC).", "tighter LDA relaxations of the phases in our DFT code (96 atoms): 97 s on 8 vCPUs (AMD EPYC).", "LDA single points in our DFT code, with a search for lower electronic states (96 atoms): 184 s on 8 vCPUs (AMD EPYC 9755).", "HSE06 single points in our DFT code, with a search for lower electronic states, 3 runs (96 atoms): 34 to 59 s each on one H100.", "r²SCAN+rVV10 single points in our DFT code, with a search for lower electronic states, 2 runs (96 atoms): 179 to 245 s each on 8 vCPUs (AMD EPYC 9755)."]}